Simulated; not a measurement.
{"formula": "HfS2", "space_group": "P-3m1", "property": "a dopant's or impurity's charge states, levels and formation energy", "of": {"defect": "Nb on Hf's site"}, "series": ["Guests on Hf's site in HfS2 (P-3m1)", "Nb on Hf's site in different crystals"], "results": {"r²SCAN+rVV10": {"method": {"name": "r²SCAN+rVV10 supercell at one k-point, searched from several starting structures in PBEsol, corrected for its size, and set against HSE06's band edges, with the energies of the states that are stable or nearly so from a larger supercell of 108 atoms at four k-points", "program": "VASP 6.6.1 for the supercells and the alignment of the band edges, and our DFT code for the host's permittivities, gap in HSE06 and competing phases, with our own scripts for the search, the relaxations and the size correction", "known_error": "As it's run here, against 33 measured levels of 4d and 5d metals on a site (21 in Si or Ge), this method was 0.18 eV off on average, or 14% of the gap (35% at worst), and mostly too high, where guessing mid-gap is 26% off. Any that it didn't find in the gap (5) count as at its edge. That passed our mark. As it's run here, 16 levels of single donors were 0.12 eV from measured ones on average, or 39% of their mean depth. It gave no value for 4 more, which may be the harder ones. The tests of the method as it's run here weren't blind: the calculation, and our rules for which values count, were refined after results on those cases had been seen, though nothing was fitted to them. With earlier builds and no larger supercell, a blind test missed our pass mark on 20 donors, whose depths were 0.15 eV from measured ones on average (75% of the mean depth). Formation energies were checked only for 8 interstitial 3d metals in Si, and were 0.43 eV (16%) from measured ones on average, and mostly too low.", "formation_energies": "They are VASP's, all lowered by 0.06 eV, which is our DFT code's difference from it on single points at a charge of +1, each with its own elements. That is because VASP's PAW files here are lighter."}, "values": {"host_band_gap_in_HSE06_eV": 1.85, "stable_charges": [1, 0, -1], "transition_levels": [{"charges": "+1/0", "above_valence_band_eV": 1.11, "below_conduction_band_eV": 0.75}, {"charges": "0/-1", "above_valence_band_eV": 1.4, "below_conduction_band_eV": 0.46}], "formation_energy_with_fermi_level_at_valence_band_top_eV": {"+1": -0.44, "0": 0.67, "-1": 2.07}, "formation_energy_with_fermi_level_in_mid_gap_eV": 0.49, "growth_for_these_energies": {"favours_the_defect": "most", "chemical_potentials_from_elements_at_0_K_eV": {"Nb": -3.17, "Hf": -4.91}, "in_equilibrium_with": ["solid NbS₂ from the Materials Project"]}, "unpaired_electrons": {"+1": 0, "0": 1, "-1": 2}, "capture_of_a_carrier": {"check_of_the_relaxation_energy": {"method": "r²SCAN+rVV10 in VASP, on its own structures, corrected for each cell's size", "in_the_first_supercell_at_one_k_point_eV": 0.32, "in_108_atoms_with_four_k_points_eV": 0.33}, "charge_before": 0, "captures": "hole", "zero_phonon_line_eV": 1.11, "relaxation_energy_eV": 0.32, "mean_phonon_energy_meV": 35, "huang_rhys_factor": 9.4, "classical_barrier_to_nonradiative_capture_eV": 0.48, "emission_peak_if_radiative_eV": 0.78, "emission_width_at_300_K_eV": 0.33}}, "bader_charges": {"method": "Bader's partition of r²SCAN+rVV10's density in our DFT code, on VASP's structures and spins, in units of e. They are usually much smaller than formal charges.", "by_the_cell's_charge": {"+1": {"guest": 2.11, "atom_that_it_replaces": 2.25, "nearest_neighbours": [{"element": "S", "count": 6, "mean_charge": -1.01, "in_the_perfect_crystal": -1.12}]}, "0": {"guest": 1.93, "atom_that_it_replaces": 2.25, "nearest_neighbours": [{"element": "S", "count": 6, "mean_charge": -1.06, "in_the_perfect_crystal": -1.12}]}, "−1": {"guest": 1.76, "atom_that_it_replaces": 2.25, "nearest_neighbours": [{"element": "S", "count": 6, "mean_charge": -1.11, "in_the_perfect_crystal": -1.12}]}}}, "second_code": {"method": "Our DFT code repeated the stable states in r²SCAN+rVV10 as single points on VASP's structures and spins, with its own PAW files and its own energies of the elements. It then searched each for a lower electronic state, with the spin free and the atoms held. The structures, the band edges, any change in a larger supercell and any hydrogen-like estimate are taken from the first calculation, so those aren't checked.", "levels_above_valence_band": {"(+1/0)": {"VASP_eV": 1.11, "dft_eV": 1.1, "difference_as_percent_of_the_gap": -0.6}, "(0/−1)": {"VASP_eV": 1.4, "dft_eV": 1.38, "difference_as_percent_of_the_gap": -0.9}}, "formation_energy_from_the_elements_in_mid_gap": {"VASP_eV": 2.29, "dft_eV": 2.23, "difference_as_percent": -2.5}, "search_by_charge": {"+1": "It found no state more than 0.05 eV lower.", "0": "It found no state more than 0.05 eV lower.", "−1": "It found no state more than 0.05 eV lower."}}, "g0w0": {"method": "Our DFT code ran G₀W₀ from r²SCAN, without spin–orbit coupling, on the host's own cell, with a k-mesh of 5×5×3, and on the defect's closed shells, with the supercell's 54 sites and one k-point. A closed shell's quasiparticle gives the level with the atoms held, and our own code corrects that for the cell's size, taking its charge as a point. VASP's energy of the relaxation that follows is added where an electron leaves, and subtracted where one arrives. A level that takes several electrons at once is the mean of its steps. These levels weren't converged in the cell's size or checked against measurements, and a d or f level can depend strongly on the functional from which G₀W₀ starts.", "host's_gap_eV": 2.16, "levels": {"(+1/0)": {"r²SCAN+rVV10's_level_as_percent_of_HSE06's_gap": 60, "G₀W₀'s_level_above_its_valence_band_eV": 1.2, "as_percent_of_its_gap": 56, "steps": [{"from_charge": 1, "to_charge": 0, "G₀W₀'s_level_with_the_atoms_held_eV": 1.42, "r²SCAN+rVV10's_relaxation_energy_eV": 0.34, "change_in_a_larger_supercell_eV": 0.12}]}}}}, "HSE06": {"method": {"name": "HSE06 supercell at one k-point, with the atoms relaxed from where r²SCAN+rVV10 left them after a search in PBEsol, and corrected for its size, with r²SCAN+rVV10's changes of energy in a larger supercell of 108 atoms at four k-points", "program": "Our DFT code, after the semilocal runs in VASP 6.6.1, with our own scripts for the search, the relaxations and the size correction", "known_error": "As it's run here, against 33 measured levels of 4d and 5d metals on a site (21 in Si or Ge), this method was 0.12 eV off on average, or 10% of the gap (32% at worst), and mostly too high, where guessing mid-gap is 26% off. Any that it didn't find in the gap (6) count as at its edge. That passed our mark. As it's run here, 19 levels of single donors were 0.10 eV from measured ones on average, or 32% of their mean depth. It gave no value for 1 more, which may be the harder ones. The tests of the method as it's run here weren't blind: the calculation, and our rules for which values count, were refined after results on those cases had been seen, though nothing was fitted to them. With an earlier build of VASP, no larger supercell and the atoms held, a blind test missed our pass mark on 20 donors, whose depths were 0.13 eV from measured ones on average (59% of the mean depth)."}, "values": {"host_band_gap_eV": 1.86, "stable_charges": [1, 0, -1], "transition_levels": [{"charges": "+1/0", "above_valence_band_eV": 1.01, "below_conduction_band_eV": 0.86}, {"charges": "0/-1", "above_valence_band_eV": 1.44, "below_conduction_band_eV": 0.42}], "capture_of_a_carrier": {"check_of_the_relaxation_energy": {"method": "r²SCAN+rVV10 in VASP, on its own structures, corrected for each cell's size", "in_the_first_supercell_at_one_k_point_eV": 0.32, "in_108_atoms_with_four_k_points_eV": 0.33}, "charge_before": 0, "captures": "hole", "zero_phonon_line_eV": 1.01, "relaxation_energy_eV": 0.34, "mean_phonon_energy_meV": 36, "huang_rhys_factor": 9.4, "classical_barrier_to_nonradiative_capture_eV": 0.33, "emission_peak_if_radiative_eV": 0.67, "emission_width_at_300_K_eV": 0.33}}}, "DD-RSH-CAM": {"method": {"name": "DD-RSH-CAM supercell at one k-point, with the atoms relaxed from where r²SCAN+rVV10 left them after a search in PBEsol, and corrected for its size, with r²SCAN+rVV10's changes of energy in a larger supercell of 108 atoms at four k-points", "program": "Our DFT code, after the semilocal runs in VASP 6.6.1, with our own scripts for the search, the relaxations and the size correction", "known_error": "As it's run here, against 31 measured levels of 4d and 5d metals on a site (21 in Si or Ge), this method was 0.17 eV off on average, or 13% of the gap (32% at worst), and mostly too high, where guessing mid-gap is 25% off. Any that it didn't find in the gap (6) count as at its edge. That passed our mark. It gave no value for 2 more. As it's run here, 20 levels of single donors were 0.15 eV from measured ones on average, or 50% of their mean depth, and mostly too deep. The tests of the method as it's run here weren't blind: the calculation, and our rules for which values count, were refined after results on those cases had been seen, though nothing was fitted to them. With an earlier build of VASP, no larger supercell and the atoms held, a blind test missed our pass mark on 17 donors, whose depths were 0.19 eV from measured ones on average (79% of the mean depth)."}, "values": {"host_band_gap_eV": 2.07, "stable_charges": [1, 0, -1], "transition_levels": [{"charges": "+1/0", "above_valence_band_eV": 1.1, "below_conduction_band_eV": 0.96}, {"charges": "0/-1", "above_valence_band_eV": 1.53, "below_conduction_band_eV": 0.53}], "capture_of_a_carrier": {"check_of_the_relaxation_energy": {"method": "r²SCAN+rVV10 in VASP, on its own structures, corrected for each cell's size", "in_the_first_supercell_at_one_k_point_eV": 0.32, "in_108_atoms_with_four_k_points_eV": 0.33}, "charge_before": 0, "captures": "hole", "zero_phonon_line_eV": 1.1, "relaxation_energy_eV": 0.34, "mean_phonon_energy_meV": 36, "huang_rhys_factor": 9.4, "classical_barrier_to_nonradiative_capture_eV": 0.43, "emission_peak_if_radiative_eV": 0.76, "emission_width_at_300_K_eV": 0.34}}}}, "agreement": "The functionals r²SCAN+rVV10, HSE06 and DD-RSH-CAM agree that this defect can turn positive (a donor level) or negative (an acceptor level), and that it is stable at a charge of +1, 0 and −1. A level counts here however deep it is, and needn't dope the crystal. Of the levels that can be compared, (+1/0) differs most: r²SCAN+rVV10, HSE06 and DD-RSH-CAM put it 60%, 54% and 53% of the way up their gaps, and differ by 7% of the gap. These results aren't independent: the hybrids start from r²SCAN+rVV10's structures and spins, or from each other's, and try no other charge, and r²SCAN+rVV10 takes HSE06's band edges.", "formation_energy_from_the_elements_in_mid_gap": {"about": "The guest comes from its element at 0 K, and any atom that it replaces returns to its own, so no compound limits their chemical potentials. The Fermi level is in the middle of HSE06's gap, and each method has its own lowest charge there. The elements have r²SCAN's structures and magnetic orders in each method, but for weak moments and moves worth under 0.05 eV, and any change that r²SCAN found in a larger supercell is added in each. Unless it's noted otherwise, the r²SCAN and rev-vdW-DF2 values are VASP's, shifted by our DFT code's difference from it on single points in r²SCAN. The HSE06 value comes from the same code and supercells as its levels, with no dispersion forces. The rev-vdW-DF2 value comes from single points in VASP on r²SCAN's structures and spins, at each charge within 0.5 eV of the lowest in r²SCAN. HSE06's and rev-vdW-DF2's formation energies haven't been checked against measurements. HSE06's value rests on elemental Hf and Nb, and a hybrid is poorly suited to a metal with partly filled d bands.", "r²SCAN+rVV10": {"program": "VASP, shifted towards our DFT code", "charge": 1, "energy_eV": 2.23}, "HSE06": {"program": "our DFT code", "charge": 1, "energy_eV": 2.25, "by_charge_with_fermi_level_at_valence_band_top_eV": {"+1": 1.31, "0": 2.32, "−1": 3.76}}, "rev-vdW-DF2": {"program": "VASP, shifted towards our DFT code", "charge": 1, "energy_eV": 1.97}, "agreement": {"on_the_sign": "they agree", "spread_eV": 0.28, "spread_as_percent_of_the_mean_size": 13}}, "explaining_quantities": {"about": "These are for the first supercell, and the charges that came out stable, except those whose energy is only an estimate. Each functional relaxes from the last one's structure, and stops once it's predicted to gain under 8 meV more (16 in r²SCAN, after its first step), so distances may be a few hundredths of an Å off its own minimum, or still the last one's. One k-point can split bonds that should be equal, by as much as 6% for a soft centre in a narrow gap, and so a splitting of that size doesn't show a real distortion. A guest's move off its site may be false too. Orbitals are Kohn–Sham ones at the supercell's one k-point, which misses the band edges, and count from that functional's own valence-band top with no correction for the cell's charge, so they aren't transition levels. The nearest atoms needn't all be bonded.", "host_band_edges_on_r²SCAN+rVV10's_structure_with_the_mean_potentials_aligned": {"r²SCAN+rVV10": {"valence_band_top_eV": 0.0, "conduction_band_bottom_eV": 1.35}, "HSE06": {"valence_band_top_eV": -0.3, "conduction_band_bottom_eV": 1.55}}, "host_static_permittivity_in_r²SCAN_principal_values": [5.4, 35.5, 35.5], "r²SCAN+rVV10": {"moments_and_shares": "within VASP's atomic spheres", "nearest_atoms_of_the_replaced_atom_Å": {"S": [2.54, 2.54, 2.54, 2.54, 2.54, 2.54]}, "by_charge": {"+1": {"nearest_atoms_Å": {"S": [2.47, 2.47, 2.48, 2.49, 2.49, 2.49]}, "guest_off_its_site_Å": 0.03, "largest_move_of_a_host_atom_Å": 0.07, "the_cell's_moment_μB": 0, "highest_filled_orbital": {"eV": -0.27, "percent_on_the_guest": 1}, "lowest_empty_orbital": {"eV": 0.75, "percent_on_the_guest": 59}}, "0": {"nearest_atoms_Å": {"S": [2.48, 2.5, 2.52, 2.53, 2.53, 2.54]}, "guest_off_its_site_Å": 0.02, "largest_move_of_a_host_atom_Å": 0.06, "the_cell's_moment_μB": 1, "moment_on_the_guest_μB": 0.61, "highest_filled_orbital": {"eV": 0.71, "percent_on_the_guest": 61}, "lowest_empty_orbital": {"eV": 1.17, "percent_on_the_guest": 55}}, "-1": {"nearest_atoms_Å": {"S": [2.53, 2.53, 2.53, 2.53, 2.57, 2.57]}, "guest_off_its_site_Å": 0.0, "largest_move_of_a_host_atom_Å": 0.07, "the_cell's_moment_μB": 2, "moment_on_the_guest_μB": 1.06, "highest_filled_orbital": {"eV": 1.16, "percent_on_the_guest": 59}, "lowest_empty_orbital": {"eV": 1.49, "percent_on_the_guest": 0}}}}, "HSE06": {"moments_and_shares": "Hirshfeld's and Voronoi's, in our DFT code", "nearest_atoms_of_the_replaced_atom_Å": {"S": [2.54, 2.54, 2.54, 2.54, 2.54, 2.54]}, "by_charge": {"+1": {"nearest_atoms_Å": {"S": [2.46, 2.46, 2.46, 2.47, 2.48, 2.48]}, "guest_off_its_site_Å": 0.02, "largest_move_of_a_host_atom_Å": 0.09, "the_cell's_moment_μB": 0, "highest_filled_orbital": {"eV": -0.28, "percent_on_the_guest": 0}, "lowest_empty_orbital": {"eV": 1.27, "percent_on_the_guest": 44}}, "0": {"nearest_atoms_Å": {"S": [2.46, 2.47, 2.51, 2.51, 2.51, 2.52]}, "guest_off_its_site_Å": 0.01, "largest_move_of_a_host_atom_Å": 0.08, "the_cell's_moment_μB": 1, "moment_on_the_guest_μB": 0.69, "highest_filled_orbital": {"eV": 0.56, "percent_on_the_guest": 50}, "lowest_empty_orbital": {"eV": 1.79, "percent_on_the_guest": 37}}, "-1": {"nearest_atoms_Å": {"S": [2.53, 2.53, 2.53, 2.53, 2.57, 2.57]}, "guest_off_its_site_Å": 0.0, "largest_move_of_a_host_atom_Å": 0.07, "the_cell's_moment_μB": 2, "moment_on_the_guest_μB": 1.25, "highest_filled_orbital": {"eV": 1.16, "percent_on_the_guest": 49}, "lowest_empty_orbital": {"eV": 2.0, "percent_on_the_guest": 0}}}}, "DD-RSH-CAM": {"moments_and_shares": "Hirshfeld's and Voronoi's, in our DFT code", "nearest_atoms_of_the_replaced_atom_Å": {"S": [2.54, 2.54, 2.54, 2.54, 2.54, 2.54]}, "by_charge": {"+1": {"nearest_atoms_Å": {"S": [2.45, 2.46, 2.46, 2.47, 2.47, 2.48]}, "guest_off_its_site_Å": 0.02, "largest_move_of_a_host_atom_Å": 0.09, "the_cell's_moment_μB": 0, "highest_filled_orbital": {"eV": -0.28, "percent_on_the_guest": 0}, "lowest_empty_orbital": {"eV": 1.52, "percent_on_the_guest": 41}}, "0": {"nearest_atoms_Å": {"S": [2.46, 2.47, 2.51, 2.51, 2.51, 2.52]}, "guest_off_its_site_Å": 0.01, "largest_move_of_a_host_atom_Å": 0.08, "the_cell's_moment_μB": 1, "moment_on_the_guest_μB": 0.7, "highest_filled_orbital": {"eV": 0.48, "percent_on_the_guest": 49}, "lowest_empty_orbital": {"eV": 2.04, "percent_on_the_guest": 34}}, "-1": {"nearest_atoms_Å": {"S": [2.52, 2.52, 2.52, 2.52, 2.57, 2.57]}, "guest_off_its_site_Å": 0.0, "largest_move_of_a_host_atom_Å": 0.07, "the_cell's_moment_μB": 2, "moment_on_the_guest_μB": 1.26, "highest_filled_orbital": {"eV": 1.1, "percent_on_the_guest": 49}, "lowest_empty_orbital": {"eV": 2.21, "percent_on_the_guest": 0}}}}}, "structure": {"host": {"relaxed_in": "r²SCAN+rVV10", "relaxed_by": "our DFT code", "cell": {"a": 3.63, "c": 5.88}, "sites": [["Hf", "1a", 0, 0, 0], ["S", "2d", "1/3", "2/3", 0.2446]], "starting_structure": "a calculated one from the Materials Project"}, "defect_in_r²SCAN+rVV10": {"supercell_vectors_Å": [[10.891, 0.0, 0.0], [5.446, 9.432, 0.0], [0.0, 0.0, 11.76]], "the_16_nearest_atoms_from_the_guest_by_charge_Å": {"+1": [["S", 0.0, 2.03, 1.4], ["S", -1.76, -1.02, 1.4], ["S", 1.77, -1.02, 1.4], ["S", -1.75, 1.01, -1.44], ["S", 1.76, 1.01, -1.44], ["S", 0.0, -2.03, -1.44], ["Hf", -1.82, 3.15, -0.03], ["Hf", -3.64, -0.01, -0.03], ["Hf", 1.82, -3.15, -0.03], ["Hf", -1.82, -3.16, -0.03], ["Hf", 3.65, 0.0, -0.03], ["Hf", 1.83, 3.15, -0.03], ["S", -3.62, 2.08, 1.41], ["S", 0.0, -4.18, 1.4], ["S", 3.63, 2.09, 1.41], ["S", 0.0, 4.18, -1.45]], "0": [["S", 0.0, 2.04, 1.4], ["S", -0.01, -2.05, -1.42], ["S", 1.79, -1.05, 1.44], ["S", 1.79, 1.04, -1.45], ["S", -1.8, -1.05, 1.43], ["S", -1.8, 1.04, -1.46], ["Hf", 3.59, -0.01, -0.02], ["Hf", -3.6, 0.0, -0.02], ["Hf", 1.81, 3.14, -0.05], ["Hf", -1.82, 3.13, -0.05], ["Hf", -1.81, -3.14, 0.02], ["Hf", 1.82, -3.15, 0.01], ["S", 3.61, 2.09, 1.41], ["S", -3.61, 2.09, 1.41], ["S", 3.61, -2.1, -1.44], ["S", -3.62, -2.1, -1.44]], "-1": [["S", -0.01, 2.08, 1.44], ["S", 1.8, -1.06, 1.44], ["S", -1.8, 1.06, -1.44], ["S", 0.01, -2.08, -1.44], ["S", -1.82, -1.05, 1.48], ["S", 1.82, 1.05, -1.48], ["Hf", 3.57, 0.0, -0.03], ["Hf", 1.79, 3.09, -0.03], ["Hf", -3.57, 0.0, 0.02], ["Hf", -1.78, -3.1, 0.03], ["Hf", -1.8, 3.13, 0.0], ["Hf", 1.8, -3.13, 0.0], ["S", 3.61, 2.08, 1.43], ["S", -3.61, -2.09, -1.43], ["S", 3.63, -2.1, -1.44], ["S", 0.01, -4.2, 1.44]]}}}, "notes": {"on all the methods": ["Charges from +1 to −1 were calculated, in a supercell of 54 atoms whose images lie 10.9 Å apart. There, at one mean-value k-point, away from Γ, VASP relaxed 23 defect structures with PBEsol, and then, with r²SCAN+rVV10, the best at each charge that the defect held. A relaxation stops, often at its first step in the second functional, once it is predicted to gain under 4 meV more in the first or 8 meV in the second (16 after its first step), and that gain is counted. One that runs out of steps may have up to 50 meV left. The size correction (after Kumagai and Oba) uses a static permittivity of 5 to 36 by axis. Of the structures in PBEsol, 12 began from random distortions, at charges of +1, 0 and −1. Where PBEsol left other forms near the best there, the lowest few were relaxed in r²SCAN+rVV10 too. That stage found no clearly lower state that is counted.", "Only the nearest neighbours are listed, so longer bonds may be left out.", "Every value leaves out spin–orbit coupling, which in r²SCAN+rVV10 hardly changes the host's gap.", "The host was relaxed with its symmetry kept. On a coarser k-mesh that both codes took, VASP's gap with the supercell's PAW files differs from our DFT code's in HSE06 by −0.019 eV (−1.0%), and in DD-RSH-CAM by −0.070 eV (−3.4%). The conduction-band bottom is set by our DFT code's gap, so depths below it from VASP's cells would change by as much against VASP's own.", "DD-RSH-CAM's share of exact exchange comes from the electronic permittivity in r²SCAN, and wasn't made self-consistent. Fitted to the screening in the random-phase approximation on r²SCAN's bands, its inverse range is 1.31 Å⁻¹.", "The search can still miss a lower structure. In 91 settled defects of a random sample, twelve further random starting structures at each charge that they held lowered the least energy at some Fermi level by over 0.1 eV in 11, in r²SCAN's first supercell. The median of those falls was 0.4 eV (17% of the gap), and the largest 1.9 eV. Counting unstable charges too, 27 of 424 states fell by over 0.1 eV. This record's values include no such further random structures.", "To scale any error here, 0.1 eV is 5.4% of this crystal's gap in HSE06. The tests and other runs of ours that the methods' notes cite mostly used earlier builds of the programs."], "on r²SCAN+rVV10": ["Aligned by the mean electrostatic potential, HSE06's valence-band top lies 0.30 eV below r²SCAN+rVV10's, and its conduction-band bottom 0.20 eV above r²SCAN+rVV10's, whose gap is 1.35 eV with the supercell's settings. Unless it is said below, a deep level stays put while those edges move, so its depth changes by that edge's shift.", "With r²SCAN+rVV10, VASP also relaxed the states that are stable or nearly so in a larger supercell, of 108 atoms whose images lie 13.9 Å apart, and corrected them likewise. That changed their energies by −0.05 eV at +1, +0.07 eV at 0 and −0.01 eV at −1. In that cell they and the perfect crystal were last relaxed with four k-points in place of one, which by itself changed their energies by up to 0.03 eV. The results include those changes, while the structures and the relaxation that follows a capture are the first cell's. Any other charge takes the change of the nearest one that was repeated. Counting from the valence-band top, the first cell alone gave (+1/0) at 0.99 eV; (0/−1) at 1.47 eV. A still larger cell might move (+1/0) by up to as much again, either way.", "At a charge of +1, it has 6 S at 2.47 to 2.49 Å, where Hf had 6 S at 2.54 Å. At a charge of 0, with one unpaired electron and 77% of the atoms' spin on one Nb, it has 6 S at 2.48 to 2.54 Å, where Hf had 6 S at 2.54 Å. At a charge of −1, with two unpaired electrons and 74% of the atoms' spin on one Nb, it has 6 S at 2.53 to 2.57 Å, where Hf had 6 S at 2.54 Å.", "At a charge of 0 the defect can capture a hole from the valence-band top, which frees 1.11 eV. The atoms then move, by 1.7 amu^½ Å in mass-weighted distance, and give 0.32 eV to phonons, so the emission peaks at 0.78 eV. Of that relaxation, 0.19 eV is the correction for the cell's size, mostly for the ions' polarisation beyond it. The motion and its forces are only those within the cell. By the forces that set off that motion, the phonons' mean energy is 35 meV, and so the Huang–Rhys factor is 9.4. That makes the band 0.25 eV wide at half its height in the cold, and 0.33 eV at 300 K. The two states' parabolas cross 0.48 eV up, which is the classical barrier to capture without light. Any error in HSE06's gap passes into these energies. Stiff modes rule the phonons' mean energy, so the Huang–Rhys factor is a lower bound. This isn't the light of a transition within Nb's own d or f shells, which wasn't calculated. In our tests of an earlier version of this method in GaN, emission peaks were 0.15 to 0.9 eV too low, or 4 to 26% of its gap.", "Where Nb has a partly filled d or f shell, its levels are less sure, since r²SCAN misplaces such a shell.", "With the Fermi level less than 0.44 eV above the valence-band top its energy is below zero, so it would form until it had pushed the Fermi level back.", "The chemical potentials rest on energies at 0 K in r²SCAN+rVV10, by our DFT code, of the elements, the host and any competing phases, each relaxed within its symmetry and searched for lower magnetic states in small cells. Those phases were picked from lists of known and predicted crystals by earlier calculations and learned potentials' estimates, so one may have been missed. Unmeasured cells that seem to be only the host with a little of the guest weren't counted.", "The formation energy depends only on the difference between the two chemical potentials, and other pairs may give the same."], "on HSE06": ["Our DFT code then relaxed the perfect cell and three of the defect's structures in HSE06, on the same lattice but without dispersion forces. The perfect cell's atoms moved by up to 0.01 Å, which gained 0.01 eV, and the defect's structures were given the same moves beforehand. The valence-band top and the gap of 1.86 eV are HSE06's by our DFT code for the crystal's own cell, whose atoms were relaxed likewise, but on a k-mesh and with its symmetry kept. That widened the gap by 0.01 eV.", "At each structure's end our DFT code searched for a lower electronic state, with the net spin free. The atoms were held in that search, so it can miss a state that is lower only once they have moved. For the states that count it found none more than 0.03 eV lower.", "With r²SCAN+rVV10, VASP also relaxed the states that are stable or nearly so in a larger supercell, of 108 atoms whose images lie 13.9 Å apart, and corrected them likewise. That changed their energies by −0.05 eV at +1, +0.07 eV at 0 and −0.01 eV at −1. In that cell they and the perfect crystal were last relaxed with four k-points in place of one, which by itself changed their energies by up to 0.03 eV. HSE06 wasn't run in that cell, and its energies at those charges are given the same changes. A still larger cell might move a level by up to as much again, either way. Any other charge takes the change of the nearest one that was repeated.", "As the Fermi level rises through the gap, the defect's charge goes from +1 to 0, then −1. (+1/0) lies 1.01 eV above the valence-band top and 0.86 eV below the conduction-band bottom. (0/−1) lies 1.44 eV above the valence-band top and 0.42 eV below the conduction-band bottom.", "Counting from the valence-band top, the study from r²SCAN+rVV10's energies, in HSE06's gap of 1.85 eV on r²SCAN's structure, has (+1/0) at 1.11 eV; (0/−1) at 1.40 eV.", "At a charge of +1, it has 6 S at 2.47 Å, where Hf had 6 S at 2.55 Å. At a charge of 0, with one unpaired electron and 67% of the atoms' spin on one Nb, it has 6 S at 2.46 to 2.52 Å, where Hf had 6 S at 2.55 Å. At a charge of −1, with two unpaired electrons and 62% of the atoms' spin on one Nb, it has 6 S at 2.53 to 2.57 Å, where Hf had 6 S at 2.55 Å.", "The defect's own relaxation in HSE06 gained 0.04 eV at +1, 0.03 eV at 0 and 0.02 eV at −1.", "At a charge of 0 the defect can capture a hole from the valence-band top, which frees 1.01 eV. The atoms then move, by 1.7 amu^½ Å in mass-weighted distance, and give 0.34 eV to phonons, so the emission peaks at 0.67 eV. Of that relaxation, 0.19 eV is the correction for the cell's size, mostly for the ions' polarisation beyond it. The motion and its forces are only those within the cell. By the forces that set off that motion, the phonons' mean energy is 36 meV, and so the Huang–Rhys factor is 9.4. That makes the band 0.26 eV wide at half its height in the cold, and 0.33 eV at 300 K. The two states' parabolas cross 0.33 eV up, which is the classical barrier to capture without light. Any error in HSE06's gap passes into these energies. Stiff modes rule the phonons' mean energy, so the Huang–Rhys factor is a lower bound. This isn't the light of a transition within Nb's own d or f shells, which wasn't calculated. This hybrid's light, as it's calculated here, wasn't checked against measurement.", "Where Nb has a partly filled d or f shell, its levels are less sure, since its starting structures and spins come from semilocal functionals, and a hybrid too can misplace such a shell."], "on DD-RSH-CAM": ["Our DFT code then relaxed the perfect cell and three of the defect's structures in DD-RSH-CAM, on the same lattice but without dispersion forces. The perfect cell's atoms moved by up to 0.01 Å, which gained 0.02 eV, and the defect's structures were given the same moves beforehand. The valence-band top and the gap of 2.07 eV are DD-RSH-CAM's by our DFT code for the crystal's own cell, whose atoms were relaxed likewise, but on a k-mesh and with its symmetry kept. That hardly changed the gap. DD-RSH-CAM's share of exact exchange falls from 100% at short range to 13% at long range, which is the inverse of the crystal's electronic permittivity, and is half way between at 0.4 Å. Where a band edge is made of d levels whose shell isn't full, DD-RSH-CAM's gap can be far too wide: by 1 to 3 eV in the monoxides from MnO to NiO (Liu et al., 2020, J. Phys.: Condens. Matter 32, 015502). In our tests it is 0.7 eV too wide in TiO₂, whose shell is empty, and in LiCoO₂, whose cobalt has no moment, it is 6.5 eV where HSE06 gives 4.2.", "At each structure's end our DFT code searched for a lower electronic state, with the net spin free. The atoms were held in that search, so it can miss a state that is lower only once they have moved. For the states that count it found none more than 0.03 eV lower.", "With r²SCAN+rVV10, VASP also relaxed the states that are stable or nearly so in a larger supercell, of 108 atoms whose images lie 13.9 Å apart, and corrected them likewise. That changed their energies by −0.05 eV at +1, +0.07 eV at 0 and −0.01 eV at −1. In that cell they and the perfect crystal were last relaxed with four k-points in place of one, which by itself changed their energies by up to 0.03 eV. DD-RSH-CAM wasn't run in that cell, and its energies at those charges are given the same changes. A still larger cell might move a level by up to as much again, either way. Any other charge takes the change of the nearest one that was repeated.", "As the Fermi level rises through the gap, the defect's charge goes from +1 to 0, then −1. (+1/0) lies 1.10 eV above the valence-band top and 0.96 eV below the conduction-band bottom. (0/−1) lies 1.53 eV above the valence-band top and 0.53 eV below the conduction-band bottom.", "Counting from the valence-band top, the study from r²SCAN+rVV10's energies, in HSE06's gap of 1.9 eV, has (+1/0) at 1.11 eV; (0/−1) at 1.40 eV. That puts (+1/0) 0.75 eV and (0/−1) 0.46 eV below HSE06's conduction-band bottom.", "At a charge of +1, it has 6 S at 2.47 Å, where Hf had 6 S at 2.55 Å. At a charge of 0, with one unpaired electron and 68% of the atoms' spin on one Nb, it has 6 S at 2.46 to 2.52 Å, where Hf had 6 S at 2.55 Å. At a charge of −1, with two unpaired electrons and 63% of the atoms' spin on one Nb, it has 6 S at 2.52 to 2.57 Å, where Hf had 6 S at 2.55 Å.", "The defect's own relaxation in DD-RSH-CAM gained 0.04 eV at +1, 0.02 eV at 0 and 0.02 eV at −1.", "At a charge of 0 the defect can capture a hole from the valence-band top, which frees 1.10 eV. The atoms then move, by 1.8 amu^½ Å in mass-weighted distance, and give 0.34 eV to phonons, so the emission peaks at 0.76 eV. Of that relaxation, 0.19 eV is the correction for the cell's size, mostly for the ions' polarisation beyond it. The motion and its forces are only those within the cell. By the forces that set off that motion, the phonons' mean energy is 36 meV, and so the Huang–Rhys factor is 9.4. That makes the band 0.26 eV wide at half its height in the cold, and 0.34 eV at 300 K. The two states' parabolas cross 0.43 eV up, which is the classical barrier to capture without light. Any error in DD-RSH-CAM's gap passes into these energies. Stiff modes rule the phonons' mean energy, so the Huang–Rhys factor is a lower bound. This isn't the light of a transition within Nb's own d or f shells, which wasn't calculated. This hybrid's light, as it's calculated here, wasn't checked against measurement.", "Where Nb has a partly filled d or f shell, its levels are less sure, since its starting structures and spins come from semilocal functionals, and a hybrid too can misplace such a shell."]}, "run_times": ["HSE06 single point, with a search for lower states, in our DFT code, 2 runs (54 atoms): 170 to 207 s each on 8 vCPUs (AMD EPYC, Intel Xeon).", "HSE06 relaxation, with a search for lower states, in our DFT code, 4 runs (54 atoms): 173 to 891 s each on 8 vCPUs (AMD EPYC, Intel Xeon).", "HSE06 band edges of the host in our DFT code (3 atoms): 7 s on 16 vCPUs (AMD EPYC).", "HSE06 relaxation of the host's own cell in our DFT code (3 atoms): 13 s on 8 vCPUs (Intel Xeon).", "HSE06 band edges of the host in our DFT code (3 atoms): 11 s on 8 vCPUs (AMD EPYC).", "DD-RSH-CAM single point, with a search for lower states, in our DFT code, 2 runs (54 atoms): 287 to 289 s each on 8 vCPUs (AMD EPYC, Intel Xeon).", "DD-RSH-CAM relaxation, with a search for lower states, in our DFT code, 4 runs (54 atoms): 166 to 1,493 s each on 8 vCPUs (AMD EPYC).", "DD-RSH-CAM band edges of the host in our DFT code (3 atoms): 7 s on 16 vCPUs (AMD EPYC).", "DD-RSH-CAM relaxation of the host's own cell in our DFT code (3 atoms): 11 s on 8 vCPUs (AMD EPYC).", "DD-RSH-CAM band edges of the host in our DFT code (3 atoms): 16 s on 8 vCPUs (Intel Xeon).", "HSE06 single point of a reference in our DFT code, 2 runs (1 to 2 atoms): 20 to 21 s each on 8 vCPUs (AMD EPYC).", "r²SCAN+rVV10 single point, with a search for lower states, in our DFT code, 4 runs (54 atoms): 72 to 146 s each on 8 vCPUs (AMD EPYC, Intel Xeon).", "r²SCAN+rVV10 single point of a reference in our DFT code, 2 runs (1 to 2 atoms): 10 to 22 s each on 8 vCPUs (Intel Xeon).", "G₀W₀ of the host in our DFT code (3 atoms): 8 s on 16 vCPUs (AMD EPYC).", "G₀W₀ of a doped supercell in our DFT code (54 atoms): 78 s on 16 vCPUs (AMD EPYC)."]}